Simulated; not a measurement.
{"formula": "Cs3SbO4", "space_group": "Pnma", "property": "Mössbauer parameters", "of": {"nucleus": "121Sb"}, "method": {"name": "r²SCAN+rVV10", "program": "dft", "known_error": "In our tests its isomer shifts missed 16 measured ones by 0.5 mm/s on average, and its quadrupole couplings missed 83 measured ones of various elements, three of them Sb's, by 10% in the median."}, "notes": ["The parameters are for atoms at rest. Velocities are for the γ ray of 37.13 keV. The coupling is eQVzz, for the ground level's tabulated quadrupole moment Q of −543 mb (Stone, IAEA, INDC(NDS)-0833, 2021).", "The isomer shift is against InSb, from the density at the nucleus by a straight line that is fitted to the measured shifts of 16 sites. In our tests that line put InSb itself at +0.47 mm/s, and not at zero. How well it ranks similar crystals hasn't been tested.", "Spin–orbit coupling is left out, which can move the gradients at and beside Sb. In our tests it moved some heavy elements' by next to nothing, and Bi's in Bi₂Se₃ by over half.", "The remaining notes are on the crystal's structure and ground state.", "The gap in r²SCAN+rVV10 is typically 20 to 30% too narrow, by our tests."], "values": {"sites": {"Sb": {"isomer_shift_mm_per_s": 6.03, "quadrupole_coupling_mm_per_s": 0.73, "Vzz_1e21_V_per_m2": -1.66, "asymmetry": 0.67, "Vzz_axis": "along b"}}}, "structure": {"cell": {"a": 12.77, "b": 9.143, "c": 6.795}, "sites": [["Cs", "4c", 0.0759, 0.25, 0.1497], ["Cs", "8d", 0.1468, 0.0057, 0.7], ["Sb", "4c", 0.3883, 0.25, 0.7735], ["O", "4c", 0.0054, 0.25, 0.5562], ["O", "4c", 0.2663, 0.25, 0.9309], ["O", "8d", 0.1102, 0.5798, 0.1173]], "relaxed_in": "r²SCAN+rVV10", "starting_structure": "a calculated one from the Materials Project"}, "ground_state": {"method": "r²SCAN+rVV10", "program": "dft", "energy_above_hull_meV_per_atom": 0, "magnetic_order": "none"}, "notes_on_the_results": {"notes": ["By Löwdin's projections, Sb's valence shell holds 1.02 s and 1.89 p electrons, of which the p orbital along the axis of Vzz holds 0.63 electrons, and the two across it 0.63 each on average. These counts move charge from anions to cations, so they compare only between sites with like neighbours, and to about 0.03 electron. In our tests an imbalance of under 0.2 electron followed the gradient poorly. In a few test crystals an s electron was worth about −19 mm/s of shift, and a p electron +1."]}, "run_times": {"this_property": ["r²SCAN+rVV10 single point with electric field gradients (32 atoms, 48 k-points): 28 s on 16 vCPUs (AMD EPYC).", "r²SCAN+rVV10 single point (32 atoms, 48 k-points): 32 s on 16 vCPUs (AMD EPYC).", "Together these used 16 vCPU-minutes."]}}